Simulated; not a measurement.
{"formula": "MoS2", "space_group": "P6_3/mmc", "property": "point defect", "of": {"defect": "Ti on Mo's site"}, "method": {"name": "HSE06 supercell at one k-point, with the atoms relaxed from where r²SCAN+rVV10 left them after a search in PBEsol, and corrected for its size, with r²SCAN+rVV10's changes of energy in a larger supercell of 114 atoms", "program": "VASP 6.6.1, with our DFT code for the band gap and the permittivities, our DFT code for the step to the valence-band top and the gap's change on relaxing, and pydefect 0.10.1 for the correction", "known_error": "Twelve levels of V to Ni in five semiconductors, none an oxide or halide, lay 0.2 eV too near the valence band on average and up to 0.75; those tests had no larger supercell and no relaxation in the hybrid. This method failed a later check on 3d metals on a host atom's site, though it would have passed without the cases in Ge. It missed 10 of 29 measured levels, and we allowed at most a fifth. With each missed one put at a band edge, it was off by 22% of the gap on average, and a guess of mid-gap by 22%. That leaves out 16 more, which it hadn't settled or hadn't been run for. Of the 14 in hosts other than Ge it missed 1, and was off by 9%, against that guess's 22%. Any check of this hybrid's levels against measurement, here or in the notes, used r²SCAN's step from the supercell's highest filled level to the valence-band top. None was repeated with the hybrid's own step, which is used here. That step is calculated in our DFT code, and is taken to be the same in VASP."}, "notes": ["Charges from +2 to −2 were calculated, in a supercell of 54 atoms whose images lie 9.5 Å apart. There, at one mean-value k-point, away from Γ, VASP relaxed 20 defect structures with PBEsol, and then, with r²SCAN+rVV10, the best at each charge that the defect held. A relaxation stops, often at its first step in the second functional, once it is predicted to gain under 4 meV more in the first or 8 meV in the second, and that gain is counted. One that runs out of steps may have up to 50 meV left. The size correction (after Kumagai and Oba) uses a static permittivity of 5.8 to 14.8 by axis.", "Where Ti has a partly filled d or f shell, its levels are less sure, since its starting structures and spins come from semilocal functionals, and a hybrid too can misplace such a shell.", "Each charge's spin was chosen at a k-point that splits degenerate levels, and in PBEsol unless another came close there, so a higher one may be the true one. An electron that might trap itself beside it wasn't sought. Only the nearest neighbours are listed, so longer bonds may be left out."], "caution": "The crystal's structure or ground state is in some doubt; see the notes after the results.", "structure": {"cell": {"a": 3.173, "c": 12.435}, "sites": [["Mo", "2c", "1/3", "2/3", 0.25], ["S", "4f", "1/3", "2/3", 0.6249]], "relaxed_in": "r²SCAN+rVV10", "starting_structure": "a measured one from the Crystallography Open Database"}, "values": {"host_band_gap_eV": 1.33, "stable_charges": null, "transition_levels": [{"charges": "0/-1", "above_valence_band_eV": null, "below_conduction_band_eV": null}, {"charges": "-1/-2", "above_valence_band_eV": 0.78, "below_conduction_band_eV": 0.55}], "capture_of_a_carrier": {"charge_before": -2, "captures": "hole", "zero_phonon_line_eV": 0.78, "relaxation_energy_eV": 0.02, "mean_phonon_energy_meV": null, "huang_rhys_factor": null, "classical_barrier_to_nonradiative_capture_eV": null, "emission_peak_if_radiative_eV": 0.77, "emission_width_at_300_K_eV": 0.07}}, "ground_state": {"method": "r²SCAN+rVV10", "program": "our DFT code", "energy_above_hull_meV_per_atom": 0, "magnetic_order": "none"}, "notes_on_the_results": {"notes": ["VASP then relaxed the perfect cell and five of the defect's structures in HSE06, on the same lattice but without dispersion forces. The perfect cell's atoms moved by up to 0.02 Å, which gained 0.19 eV, and the defect's structures were given the same moves beforehand. The valence-band top is the perfect cell's highest level, moved by HSE06's own step from its k-point to the true top. The gap of 1.33 eV is HSE06's by our DFT code on r²SCAN's structure, less the 0.14 eV by which relaxing narrowed it in the crystal's own cell. The step from the perfect cell's highest filled level to the valence-band top is 0.36 eV, by two HSE06 runs in our DFT code: the relaxed perfect supercell at its one k-point, and the crystal's own cell on a k-mesh, with its atoms given that part of the supercell's moves which keeps the crystal's symmetry. Having only one k-point shifts that level, usually downwards through the exact exchange, and counting the step from it cancels that error.", "With r²SCAN+rVV10, VASP also relaxed the states that are stable or nearly so in a larger supercell, of 114 atoms whose images lie 13.8 Å apart, and corrected them likewise. That changed their energies by −0.06 eV at −1 and −0.12 eV at −2. HSE06 wasn't run in that cell, and its energies at those charges are given the same changes.", "Not every state passed its checks in the larger supercell: at a charge of 0, a carrier that was held in the first cell didn't stay localised there. So that cell gives no settled energy at a charge of 0. Any figure for that charge is only rough, and takes its change from the nearest states that passed, as −0.06 eV at 0. That leaves the list of stable charges and the level (0/−1) unsettled.", "As the Fermi level rises through the gap, the defect's charge seems to go from 0 to −1, then −2. (0/−1) isn't settled, and came out 0.25 eV above the valence-band top and 1.08 eV below the conduction-band bottom. (−1/−2) lies 0.78 eV above the valence-band top and 0.55 eV below the conduction-band bottom. It isn't known whether the defect can turn positive.", "At a charge of 0, it has 6 S at 2.37 to 2.40 Å, where Mo had 6 S at 2.39 Å. At a charge of −1, with one unpaired electron and 84% of the atoms' spin on six Mo and one Ti, it has 6 S at 2.39 Å, where Mo had 6 S at 2.39 Å. At a charge of −2, it has 6 S at 2.39 Å, where Mo had 6 S at 2.39 Å.", "In HSE06 some of the charge is in a band at a charge of +2, so that state is left out.", "The defect's own relaxation in HSE06 gained 0.01 eV at +1, 0.00 eV at 0, 0.00 eV at −1 and 0.00 eV at −2.", "At a charge of −2 the defect can capture a hole from the valence-band top, which frees 0.78 eV. The atoms then move, by 0.9 amu^½ Å in mass-weighted distance, and give 0.02 eV to phonons, so the emission peaks at 0.77 eV. They relax too little within the cell for the phonons' energy to be told from noise, but by a classical estimate the band is 0.07 eV wide at half its height at 300 K. As it came, that energy is 46 meV, for a Huang–Rhys factor of 0.3, which is only for information. The two states' parabolas cross 9.4 eV up, which is the classical barrier to capture without light. Any error in HSE06's gap passes into these energies. This isn't the light of a transition within Ti's own d or f shells, which wasn't calculated. With so little relaxation the barrier can't be told from noise either. In our one test, HSE06 put the emission of C in GaN 0.6 eV too low.", "The remaining notes are on the crystal's structure and ground state.", "At its size, the gap in r²SCAN+rVV10 is typically 20 to 40% too narrow, by our tests, and can be under half the real one."]}, "run_times": {"this_property": ["Our DFT code, r²SCAN single point, 2 runs (6 atoms): 4 s (98 k-points) and 9 s (432 k-points) on 4 vCPUs (Intel Xeon).", "Our DFT code, r²SCAN single point with band energies, 4 runs (6 atoms): from 7 s (98 k-points, bands at 8 k-points) to 11 s (98 k-points, bands at 79 k-points) on 4 vCPUs (Intel Xeon), summing to 34 s.", "Our DFT code, HSE06 single point with band energies (6 atoms, 243 k-points, bands at 4 k-points): 47 s on 16 vCPUs (Intel Xeon).", "Our DFT code, r²SCAN DFPT Γ-point phonons, permittivity and Born charges with their ground state (6 atoms, 243 k-points, further k-points of its own for the field's response): 12 s on 16 vCPUs (Intel Xeon).", "pydefect, finite-size charge corrections, 29 runs: 2 to 4 s each on 4 vCPUs, summing to 72 s.", "Our DFT code, HSE06 single point of the perfect supercell for the step to the valence-band top (54 atoms, 1 k-point): 14 s on 16 vCPUs (Intel Xeon).", "Our DFT code, HSE06 single point with band edges, on the relaxed atoms, for the step to the valence-band top (6 atoms, 162 k-points): 8 s on 16 vCPUs (Intel Xeon).", "Our DFT code, HSE06 single point with band edges for the step to the valence-band top (6 atoms, 162 k-points): 7 s on 16 vCPUs (Intel Xeon).", "Its runs, timed or not, include those on the perfect crystal, and the semilocal search for the defect's structures."]}}